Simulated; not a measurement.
{"formula": "Mo", "space_group": "Im-3m", "property": "relaxed structure and ground state", "method": {"name": "r²SCAN", "program": "dft", "in_general": "The crystal is relaxed with density functional theory in a plane-wave PAW code, using r²SCAN, a meta-GGA functional, with spin. DFT starts from a learned potential's guess (PET-MAD or PET-OMat) where that lies near the starting structure, and from the starting structure too where the guess goes far. A few collinear magnetic orders are tried wherever a moment survives, and the relaxation keeps the starting symmetry unless such an order lowers it. All this is at 0 K, for perfectly ordered crystals, without zero-point energy, spin–orbit coupling, a Hubbard U or long-range dispersion forces."}, "values": {"volume_Å3_per_atom": 15.64, "density_g_per_cm3": 10.19, "formation_energy_eV_per_atom": 0.002, "cohesive_energy_eV_per_atom": 5.63, "band_gap_eV": 0.0, "magnetic_order": "none"}, "structure": {"cell": {"a": 3.151}, "sites": [["Mo", "2a", 0, 0, 0]], "relaxed_in": "r²SCAN", "starting_structure": "a measured one from the Crystallography Open Database", "before_relaxation": {"space_group": "Im-3m", "cell": {"a": 3.146}, "sites": [["Mo", "2a", 0, 0, 0]]}}, "measured": ["Measured at an unlisted temperature: a = 3.146 Å (Bernuy-Lopez et al., Chemistry of Materials, 2007; COD 4001313). The relaxed volume is 0.5% larger."], "notes_on_the_results": {"notes": ["Relaxed Mo: space group Im-3m, 1 atom in the primitive cell, 15.64 Å³ per atom, 10.19 g/cm³", "Neighbours: Mo has 14 Mo (8 at 2.73 and 6 at 3.15 Å).", "Formation energy: 0.002 eV per atom, from bcc Mo (space group Im-3m).", "Magnetism: no moments. No lower state came from starting with parallel spins.", "Band gap (r²SCAN): none, so it is a metal. The density of states at the Fermi level, averaged over about 0.1 eV, is 0.55 per eV per atom."]}, "run_times": {"this_calculation": ["r²SCAN single point, 3 runs (1 atom): from 1 s (15×15×15 k-mesh, light settings) to 4 s (15×15×15 k-mesh, spin-polarised, light settings) on 4 vCPUs (Intel Xeon), summing to 7 s.", "r²SCAN relaxation, 2 runs (1 atom): 9 s (18×18×18 k-mesh, 5 steps) and 11 s (24×24×24 k-mesh, 4 steps) on 4 vCPUs (Intel Xeon).", "r²SCAN single point with band energies (1 atom, 14×14×14 k-mesh, bands at 413 k-points): 2 s on 4 vCPUs (Intel Xeon).", "Together these used 1.9 vCPU-minutes."]}}